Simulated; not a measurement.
{"material": "amorphous SiO₂/largely crystalline HfO₂ with an oxide layer of 75% Ra and 25% Dy", "family": "dipole layers between amorphous silica and largely crystalline hafnia", "design": {"dopant": "Ra", "codopant": "Dy", "share": 25}, "added_cations_1e14_per_cm2": {"Dy": 1.81, "Ra": 5.44}, "method": "Learned potentials made this structure. NEP89 quenched the two films, and PET-MAD relaxed them, and then, with every mass set to 25 u, melted the middle of the stack at 5000 K, held it at 3200 K for 4.5 ps, cooled it to 1400 K in 9 ps and then to 100 K, and relaxed it. r²SCAN in our DFT code at 500 eV (PAW, Γ point, dipole correction) then relaxed it for up to 12 steps, towards 0.12 eV/Å. Atoms tagged 0 stayed where the potentials put them, and those tagged 2 moved as one body. The undoped stacks' and crystalline oxides' values were calculated beforehand in our DFT code, with the same PAW files. A threshold shift is the vacuum step of a blank, which is the same stack with a layer of HfO₂, less this stack's. The learned potential is poor for open 4f shells, so it melted Y in place of Dy, and only the DFT relaxation tells the two apart. There Dy is trivalent, with its 4f electrons held in the core, so their levels are left out of the gap.", "check_against_measurements": "This method missed its check: for six elements, differences between mean shifts were 0.32 V off, where 0.25 was allowed and predicting no change gives 0.44. That supports a large change's direction, and not its size. The other quantities are unchecked. Measured with Dy alone, in other stacks: about −0.25 V from a 1 nm cap, of which an unknown share reached the interface (Van Elshocht et al., Journal of Vacuum Science and Technology B 27, 209, 2009). No measured shift was compared for Ra.", "limits": "There is no silicon channel, gate metal or fixed charge, and the layer was put at the interface by hand. The potentials have no explicit long-range electrostatics. PET-MAD's energies favour large dipoles more than r²SCAN's do, so it probably exaggerates differences between layers. The slab's free faces can set its gap. The melt's height is fixed by an assumed volume for each oxide, which the added thickness mostly repeats.", "note": "This is one small glass. Its step scatters from glass to glass by 0.6 to 1.2 V, depending on the layer, so only the mean of many is a prediction. A state's shares are as our DFT code divides it among the atoms, and another division would give other shares.", "caution": "Some of these results are doubtful; see the notes after them.", "zero_of_the_shifts": "The blank only adds HfO₂ to HfO₂, which should shift nothing, yet its vacuum step lies 0.26 ± 0.05 V from that of the stack with no layer, for an unknown cause. So the zero of these shifts is unsure by about that much, and those from the blank were mostly more negative than the measured ones.", "threshold_shift_of_all_cells_V": {"mean": -1.025, "standard_error": 0.08, "cells": 124, "mean_from_the_stack_with_no_layer": -0.768}, "r2SCAN": {"vacuum_step_hafnia_less_silica_eV": -0.785, "slab_gap_eV": 3.955, "highest_filled_state_shares": {"O": 0.95, "Si": 0.01, "Hf": 0.02, "Ra": 0.02, "Dy": 0.0}, "lowest_empty_state_shares": {"O": 0.49, "Si": 0.01, "Hf": 0.47, "Ra": 0.02, "Dy": 0.01}, "threshold_shift_V": -0.242, "largest_force_left_eV_per_angstrom": 0.094, "dopants": {"Dy": {"effective_coordination_number": 4.39, "oxygen_bond_angstrom": 2.182, "share_of_its_oxygens_on_Si": 0.22, "share_of_its_oxygens_on_Hf": 0.78}, "Ra": {"effective_coordination_number": 6.45, "oxygen_bond_angstrom": 2.81, "share_of_its_oxygens_on_Si": 0.24, "share_of_its_oxygens_on_Hf": 0.79}}, "Si_O_Si_bridges": 44, "oxygens_on_one_Si": 8, "O_O_bonds": 0}, "structure_from_the_learned_potentials": {"cell_angstrom": [10.5, 10.5, 30.0], "elements": "O Si O Si O O O O O O Si O Si O O O O Si O Si O O O Si O O Si O O O O Si Si Si O O Si O Si O O O O O O O Si Si Si O Si O Si Si O Si O O O O Si O Si Si O O O O O O Si O O Hf O O O O O O O Hf O O Hf O O Hf Hf Hf Hf O O O O O Hf O O O O O Hf O Hf Hf Hf O Hf O Hf Hf O O O Hf O Hf Hf O O O O Hf O O O O O O Hf O O Hf O O Hf O O Hf Hf O O O O O Ra O O O Ra Ra Dy O O O Ra Ra O Dy Ra", "tags": "10001100010110110101101110011001111100011100111000100111100001000000010011211212221112221112221121211221212112211211211221221222211222112112221111111111111111111", "positions_angstrom": [[1.304, 2.912, 10.398], [8.499, 0.38, 6.54], [6.005, 5.307, 8.132], [9.253, 5.872, 7.075], [9.113, 0.673, 11.28], [6.946, 3.803, 10.09], [2.183, 1.842, 8.321], [8.112, 10.235, 7.983], [0.698, 2.908, 6.4], [6.193, 9.044, 9.449], [9.8, 2.844, 7.247], [9.759, 6.081, 10.919], [0.985, 1.699, 9.393], [5.594, 0.103, 7.514], [2.796, 4.217, 12.049], [1.762, 2.066, 13.012], [1.512, 9.627, 7.989], [6.512, 8.576, 10.948], [10.091, 1.973, 8.584], [9.102, 7.269, 9.988], [4.347, 3.893, 9.836], [7.318, 10.379, 5.528], [6.8, 1.005, 9.861], [4.093, 4.672, 11.215], [7.005, 9.861, 11.895], [7.854, 5.862, 6.243], [1.434, 7.113, 6.226], [0.291, 9.72, 12.652], [2.922, 8.399, 9.942], [1.994, 0.681, 5.96], [9.397, 4.352, 7.614], [10.326, 10.025, 11.16], [8.458, 1.542, 17.498], [1.479, 3.205, 11.951], [9.865, 5.962, 13.723], [5.134, 8.205, 11.664], [5.011, 2.874, 6.325], [5.503, 6.865, 6.025], [4.252, 7.87, 6.033], [7.621, 7.417, 10.736], [2.745, 7.921, 12.558], [0.913, 0.341, 10.265], [9.069, 6.907, 8.338], [4.816, 9.271, 5.317], [9.836, 8.7, 10.29], [3.925, 6.194, 10.838], [6.906, 3.711, 11.705], [2.5, 8.381, 8.381], [2.096, 2.129, 6.716], [8.59, 2.023, 6.518], [3.606, 7.724, 11.262], [5.71, 4.23, 5.744], [5.738, 3.947, 9.008], [9.591, 5.251, 12.321], [8.082, 4.562, 12.382], [7.52, 0.811, 11.299], [0.107, 3.976, 12.356], [1.685, 7.072, 7.845], [0.053, 6.23, 6.107], [9.991, 10.393, 6.234], [1.025, 9.971, 6.459], [5.416, 4.277, 12.169], [6.66, 10.376, 8.696], [6.28, 5.552, 6.531], [3.852, 8.416, 7.499], [5.303, 1.534, 5.443], [3.381, 3.003, 6.291], [5.571, 2.79, 7.87], [1.128, 8.597, 5.631], [8.592, 0.492, 16.255], [5.718, 0.02, 5.89], [2.946, 6.941, 5.54], [0.929, 5.878, 17.631], [9.759, 1.038, 20.581], [6.29, 9.277, 22.863], [6.003, 3.633, 15.933], [9.584, 1.029, 18.589], [6.288, 4.03, 22.865], [3.193, 8.909, 17.829], [8.041, 3.704, 24.676], [8.04, 8.956, 24.676], [4.538, 5.145, 23.158], [0.846, 2.279, 20.549], [1.982, 7.983, 20.015], [2.496, 4.664, 17.362], [9.789, 9.278, 22.86], [1.047, 1.262, 24.623], [8.039, 10.393, 23.15], [3.06, 6.096, 20.319], [2.815, 2.17, 20.294], [0.211, 5.962, 15.605], [9.792, 1.304, 22.669], [4.541, 1.262, 24.622], [2.787, 4.031, 22.865], [5.935, 7.178, 16.57], [8.687, 3.09, 17.08], [4.541, 10.392, 23.151], [4.408, 7.637, 20.575], [1.038, 3.702, 24.683], [9.589, 7.595, 19.711], [3.472, 2.825, 17.15], [6.29, 6.554, 22.673], [2.789, 7.808, 24.255], [7.771, 2.382, 20.528], [2.789, 2.555, 24.25], [5.455, 2.65, 17.533], [9.79, 2.558, 24.251], [7.881, 5.157, 21.015], [3.992, 7.352, 16.618], [1.035, 8.955, 24.677], [1.039, 5.143, 23.158], [0.317, 7.816, 21.095], [1.095, 7.729, 15.462], [2.792, 1.308, 22.663], [6.962, 1.355, 18.207], [3.702, 9.281, 19.801], [4.535, 3.702, 24.679], [6.405, 3.93, 20.519], [3.27, 0.206, 16.848], [9.793, 4.027, 22.864], [8.032, 1.265, 24.62], [2.576, 4.009, 19.449], [1.046, 6.515, 24.627], [1.038, 10.394, 23.15], [8.029, 10.299, 20.974], [2.794, 6.558, 22.671], [2.788, 9.283, 22.868], [9.789, 6.554, 22.673], [8.041, 6.514, 24.629], [3.434, 5.628, 15.811], [6.316, 0.768, 20.243], [6.288, 1.305, 22.664], [4.541, 8.952, 24.676], [6.29, 7.806, 24.255], [4.657, 4.97, 21.049], [5.024, 0.975, 16.297], [9.79, 7.81, 24.252], [3.598, 6.19, 18.334], [1.705, 0.357, 15.712], [6.288, 2.557, 24.248], [8.041, 5.144, 23.156], [4.54, 6.512, 24.633], [0.576, 10.034, 20.96], [4.429, 0.222, 21.079], [3.854, 9.075, 15.417], [6.409, 4.393, 18.552], [9.969, 4.482, 19.365], [8.992, 6.343, 16.486], [1.168, 4.13, 15.729], [1.086, 5.794, 21.05], [10.196, 2.082, 14.699], [0.161, 8.859, 17.678], [1.873, 9.14, 14.038], [2.809, 0.726, 18.914], [7.074, 2.128, 12.184], [5.039, 2.408, 19.769], [6.568, 9.598, 15.261], [6.954, 7.611, 20.229], [5.622, 9.715, 19.119], [7.157, 5.273, 16.676], [3.833, 3.168, 14.429]]}, "structure_after_r2SCAN": {"cell_angstrom": [10.5, 10.5, 30.0], "elements": "O Si O Si O O O O O O Si O Si O O O O Si O Si O O O Si O O Si O O O O Si Si Si O O Si O Si O O O O O O O Si Si Si O Si O Si Si O Si O O O O Si O Si Si O O O O O O Si O O Hf O O O O O O O Hf O O Hf O O Hf Hf Hf Hf O O O O O Hf O O O O O Hf O Hf Hf Hf O Hf O Hf Hf O O O Hf O Hf Hf O O O O Hf O O O O O O Hf O O Hf O O Hf O O Hf Hf O O O O O Ra O O O Ra Ra Dy O O O Ra Ra O Dy Ra", "tags": "10001100010110110101101110011001111100011100111000100111100001000000010011211212221112221112221121211221212112211211211221221222211222112112221111111111111111111", "positions_angstrom": [[1.223, 2.977, 10.345], [8.499, 0.38, 6.54], [6.005, 5.307, 8.132], [9.253, 5.872, 7.075], [9.066, 0.7, 11.177], [6.932, 3.813, 10.09], [2.183, 1.842, 8.321], [8.112, 10.235, 7.983], [0.698, 2.908, 6.4], [6.178, 9.048, 9.437], [9.8, 2.844, 7.247], [9.725, 6.08, 10.851], [0.978, 1.712, 9.399], [5.594, 0.103, 7.514], [2.721, 4.199, 12.012], [1.582, 2.018, 12.881], [1.512, 9.627, 7.989], [6.48, 8.594, 10.945], [10.091, 1.973, 8.584], [9.079, 7.292, 9.975], [4.336, 3.885, 9.818], [7.318, 10.379, 5.528], [6.749, 1.03, 9.83], [4.04, 4.642, 11.209], [6.956, 9.898, 11.87], [7.854, 5.862, 6.243], [1.434, 7.113, 6.226], [0.123, 9.703, 12.629], [2.93, 8.39, 9.929], [1.994, 0.681, 5.96], [9.397, 4.352, 7.614], [10.271, 10.045, 11.122], [8.137, 1.026, 17.341], [1.358, 3.237, 11.915], [9.794, 6.138, 13.608], [5.104, 8.206, 11.66], [5.011, 2.874, 6.325], [5.503, 6.865, 6.025], [4.252, 7.87, 6.033], [7.606, 7.451, 10.739], [2.669, 7.862, 12.516], [0.904, 0.353, 10.265], [9.069, 6.907, 8.338], [4.816, 9.271, 5.317], [9.811, 8.727, 10.225], [3.921, 6.17, 10.827], [6.858, 3.734, 11.71], [2.5, 8.381, 8.381], [2.096, 2.129, 6.716], [8.59, 2.023, 6.518], [3.582, 7.692, 11.259], [5.71, 4.23, 5.744], [5.738, 3.947, 9.008], [9.518, 5.31, 12.284], [7.992, 4.65, 12.365], [7.48, 0.839, 11.262], [0.002, 4.019, 12.337], [1.685, 7.072, 7.845], [0.053, 6.23, 6.107], [9.991, 10.393, 6.234], [1.025, 9.971, 6.459], [5.351, 4.236, 12.169], [6.66, 10.376, 8.696], [6.28, 5.552, 6.531], [3.852, 8.416, 7.499], [5.303, 1.534, 5.443], [3.381, 3.003, 6.291], [5.571, 2.79, 7.87], [1.128, 8.597, 5.631], [8.236, -0.034, 16.112], [5.718, 0.02, 5.89], [2.946, 6.941, 5.54], [0.554, 5.522, 17.528], [9.257, 0.775, 20.451], [5.759, 9.041, 22.735], [5.776, 3.389, 15.821], [9.138, 0.433, 18.51], [5.757, 3.795, 22.737], [2.756, 8.712, 17.705], [7.51, 3.468, 24.548], [7.509, 8.72, 24.548], [4.007, 4.909, 23.03], [0.346, 2.01, 20.374], [1.444, 7.742, 19.851], [2.17, 4.334, 17.248], [9.258, 9.043, 22.732], [0.516, 1.026, 24.495], [7.508, 10.158, 23.022], [2.541, 5.862, 20.169], [2.314, 1.906, 20.161], [-0.068, 5.66, 15.565], [9.261, 1.068, 22.541], [4.01, 1.026, 24.494], [2.255, 3.796, 22.737], [5.401, 7.06, 16.436], [8.562, 2.516, 16.947], [4.009, 10.156, 23.023], [3.861, 7.407, 20.476], [0.506, 3.466, 24.555], [9.074, 7.339, 19.578], [3.181, 2.507, 17.022], [5.758, 6.319, 22.545], [2.258, 7.572, 24.127], [7.316, 2.132, 20.383], [2.257, 2.32, 24.122], [5.201, 2.346, 17.372], [9.258, 2.322, 24.123], [7.373, 4.917, 20.917], [3.416, 7.132, 16.453], [0.504, 8.72, 24.549], [0.508, 4.907, 23.03], [-0.21, 7.538, 20.952], [1.136, 7.319, 15.526], [2.26, 1.073, 22.535], [6.622, 1.004, 18.059], [3.17, 9.048, 19.688], [4.004, 3.466, 24.551], [5.926, 3.691, 20.383], [2.936, 0.028, 16.731], [9.261, 3.792, 22.736], [7.501, 1.03, 24.492], [2.133, 3.72, 19.302], [0.514, 6.279, 24.499], [0.507, 10.159, 23.022], [7.508, 10.049, 20.886], [2.263, 6.322, 22.543], [2.256, 9.047, 22.74], [9.258, 6.318, 22.545], [7.51, 6.278, 24.5], [3.231, 5.252, 15.76], [5.828, 0.508, 20.112], [5.756, 1.069, 22.536], [4.009, 8.716, 24.548], [5.759, 7.57, 24.127], [4.146, 4.716, 20.912], [4.719, 0.722, 16.125], [9.258, 7.575, 24.124], [3.111, 5.97, 18.208], [1.376, 0.108, 15.58], [5.756, 2.321, 24.12], [7.51, 4.908, 23.028], [4.008, 6.276, 24.504], [0.086, 9.78, 20.878], [3.881, 0.032, 20.952], [3.483, 8.897, 15.298], [6.072, 4.184, 18.426], [9.392, 4.212, 19.139], [8.589, 5.842, 16.282], [0.874, 3.886, 15.556], [0.572, 5.537, 20.912], [9.946, 1.75, 14.564], [-0.181, 8.639, 17.593], [1.583, 8.852, 14.053], [2.315, 0.498, 18.771], [7.065, 2.15, 12.157], [4.637, 2.154, 19.567], [6.151, 9.261, 15.012], [6.422, 7.364, 20.114], [5.093, 9.482, 19.032], [6.567, 5.221, 16.55], [3.634, 2.926, 14.322]]}, "notes_on_the_results": {"known_limit": "Where our DFT code holds a lanthanide's 4f shell in the core, it uses pslibrary's PAW files with an added f projector. That projector was set by agreement with VASP, so a repeat in VASP isn't wholly independent. "}, "run_times": ["melt and quench of 2 cells with the learned potential PET-MAD, 64 runs (161 atoms): 2,037 to 5,938 s each on 4 vCPUs (AMD EPYC, Intel Xeon).", "r²SCAN relaxation in our DFT code, 127 runs (161 atoms): 320 to 2,757 s each on 16 vCPUs (AMD EPYC, Intel Xeon).", "HSE06 single point in our DFT code, 4 runs (161 atoms): 553 to 1,303 s each on 16 vCPUs (AMD EPYC, Intel Xeon)."]}